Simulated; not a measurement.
{"formula": "Ca6Ag2P", "space_group": "P2_1/c", "property": "orbital make-up of the electronic states", "method": {"name": "r²SCAN, with Löwdin's projections of the states", "program": "our DFT code", "known_error": "In our tests on 61 crystals, our DFT code and VASP agreed within 0.05 eV on a centre and 1 point on a share nine times in ten, but another choice of orbitals often changes a share by 10 to 60% of itself, and typically moves a centre by 0.1 eV, or by 0.3 for an early metal's d and 0.7 for a metal's p."}, "notes": ["Our DFT code projects the states on free atoms' orbitals, made orthogonal by Löwdin's method, and our own script averages over energy, so counts and shares are approximate.", "A shell's centre is the mean energy of the middle 80% of its filled states, over all its element's atoms, and its marks are the means around their 10% and 90% points. Its count includes its share of the bonds, so a formally empty shell has one too.", "Energies are from the Fermi level, and states are counted down to −12 eV, or −17 for P 3p. A shell may have gaps between its marks, so its centre is a mean and needn't be a level. Weight in a distant band can pull a mark far out, and the centre too.", "Densities of states are of both spins, and are converged to about 5%, except beside narrow peaks and in dips. Those at the Fermi level are averaged over about 0.1 eV, so beside a steep edge they take in its tail.", "The empty d shell of Ca is projected on for the shares, and not for the counts.", "The d shell of Ca is wide enough to take in part of the neighbours' states, so its weight at the Fermi level can be too high."], "caution": "Some of these results are doubtful; see the notes after them.", "values": {"filled_shells": {"Ag 4d": {"electrons_per_atom": 9.9, "centre_eV": -4.98, "lower_mark_eV": -5.1, "upper_mark_eV": -4.9}, "P 3p": {"electrons_per_atom": 5.0, "centre_eV": -2.52, "lower_mark_eV": -3.5, "upper_mark_eV": -1.2}}, "states_at_the_fermi_level_per_eV_per_atom": 0.47, "mean_states_per_eV_per_atom_in_ranges_from_the_fermi_level": {"−1.5 to 0 eV": 0.46, "−0.3 to 0 eV": 0.46, "0 to 0.3 eV": 0.64, "0 to 1.5 eV": 0.88}, "shares_at_the_fermi_level_percent": {"Ca 3d": 53, "P 3p": 3, "Ag 4d": 1, "the rest": 43}, "states_at_the_fermi_level_per_eV_per_atom_of_its_element": {"Ca 3d": 0.37, "Ag 4d": 0.015, "P 3p": 0.13}}, "structure": {"cell": {"a": 7.064, "b": 7.95, "c": 12.575, "beta": 124.46}, "sites": [["Ca", "4e", 0.0981, 0.1881, 0.4371], ["Ca", "4e", 0.267, 0.676, 0.4382], ["Ca", "4e", 0.3867, 0.037, 0.2498], ["Ag", "4e", 0.2051, 0.109, 0.7516], ["P", "2a", 0, 0, 0]], "relaxed_in": "r²SCAN", "starting_structure": "a calculated one from the Alexandria database"}, "ground_state": {"method": "r²SCAN", "program": "our DFT code", "energy_above_hull_meV_per_atom": 69, "magnetic_order": "none"}, "notes_on_the_results": {"notes": ["Within 1.5 eV of the Fermi level the density of states, per eV and atom and averaged over about 0.1 eV, is highest (1.06) at +1.35 eV. Within 1.5 eV of the Fermi level it is lowest (0.25) at −1.30 eV.", "The rest of the states lies in shells that aren't named, such as most elements' outer s, or in no orbital, as between the atoms. At the Fermi level it is so large that the named shells are a poor description. Most metals' empty p shells aren't projected on, so their neighbours' counts and shares take in part of that weight."]}, "run_times": {"this_property": ["Our DFT code, r²SCAN single point with density of states, 2 runs (18 atoms, 100 k-points, 630-point k-mesh for the density of states): 74 to 89 s each on 16 vCPUs (AMD EPYC).", "Of these, the runs added for the analysis of the shells (methods run: r²SCAN) used 20 vCPU-minutes.", "Of these, the runs added for the analysis of the Fermi level (methods run: r²SCAN) used 24 vCPU-minutes.", "A calculation may also rest on runs that weren't added for it."]}}